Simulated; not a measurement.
{"formula": "La2MgNiO6", "space_group": "R-3", "property": "Raman spectrum", "method": {"name": "harmonic modes at Γ, from force constants and Born charges by perturbation theory in r²SCAN+U, and Raman tensors by perturbation theory in r²SCAN, with Placzek's formula for a powder's areas at 532 nm and 300 K, off resonance", "program": "The DFT code, with our own scripts for the modes, their symmetries and their areas", "known_error": "In our tests on 40 insulators, half of 110 measured Raman lines were met within 1.4%, and nine in ten within 7%; the line of largest area was the one that is measured strongest in 8 of 10 crystals (whose spectra we took from memory), and no efficiency was set against a measured one."}, "notes": ["Strongest means of largest area. Widths aren't calculated, and a narrow line may stand taller.", "Only a few kinds of bond are examined in naming a mode's motion, so it may also stretch others.", "The remaining notes are on the crystal's structure and ground state.", "In a compound of low-spin Fe, Co or Ni without moments, the gap in r²SCAN+U can be too wide as well as too narrow."], "caution": "Some of these results are doubtful; see the notes after them.", "structure": {"cell": {"a": 5.476, "c": 13.177}, "sites": [["La", "6c", 0, 0, 0.2508], ["Mg", "3a", 0, 0, 0], ["Ni", "3b", 0, 0, 0.5], ["O", "18f", 0.0152, 0.4569, 0.2475]], "relaxed_in": "r²SCAN+U (U = 2.4 eV on Ni)", "starting_structure": "a calculated one from the Materials Project"}, "values": {"lines_allowed_by_symmetry": 8, "strongest_line_cm-1": 702, "strongest_line_percent_of_area": 37, "strongest_line_efficiency_1e-9_per_cm_per_sr": 2200, "total_efficiency_1e-9_per_cm_per_sr": 5800, "lines": [{"frequency_cm-1": 65, "symmetry": "Eg", "area_percent_of_strongest": 25, "kinetic_energy_and_motion": "O 88%"}, {"frequency_cm-1": 129, "symmetry": "Ag", "area_percent_of_strongest": 11, "kinetic_energy_and_motion": "La 99%"}, {"frequency_cm-1": 160, "symmetry": "Eg", "area_percent_of_strongest": 13, "kinetic_energy_and_motion": "La 88%"}, {"frequency_cm-1": 227, "symmetry": "Ag", "area_percent_of_strongest": 4, "kinetic_energy_and_motion": "O 100%"}, {"frequency_cm-1": 386, "symmetry": "Ag", "area_percent_of_strongest": 21, "kinetic_energy_and_motion": "O 99%"}, {"frequency_cm-1": 427, "symmetry": "Eg", "area_percent_of_strongest": 44, "kinetic_energy_and_motion": "O 100%"}, {"frequency_cm-1": 576, "symmetry": "Eg", "area_percent_of_strongest": 50, "kinetic_energy_and_motion": "O 100%; stretches Ni–O"}, {"frequency_cm-1": 702, "symmetry": "Ag", "area_percent_of_strongest": 100, "kinetic_energy_and_motion": "O 100%; stretches Ni–O"}], "optical_modes_by_where_symmetry_allows_them": {"Raman": "4Ag + 4Eg", "infrared": "5Au + 5Eu"}, "mean_electronic_permittivity": 6.0}, "ground_state": {"method": "r²SCAN+U", "program": "dft", "energy_above_hull_meV_per_atom": 0, "magnetic_order": "none"}, "notes_on_the_results": {"notes": ["In the vibration at 702 cm⁻¹, with the largest move of an atom taken as 0.1 Å, the first-order changes of length include +0.10 Å for Ni–O (1.87 Å long) and −0.10 Å for Mg–O (2.02 Å long).", "With a least direct gap of only 1.74 eV in r²SCAN, the Raman strengths are rough, and in our test a gap of 1.2 eV gave ZnO the wrong strongest line. They grow fast as a gap narrows, so any error in the gap shows in them, and a laser of 2.33 eV that is near the real gap, or above it, gives other strengths, by resonance.", "A separate calculation of its harmonic spectrum, by frozen waves, found no imaginary mode at its own wavevectors."]}, "run_times": {"this_property": ["r²SCAN+U DFPT Γ-point phonons, permittivity and Born charges with their ground state (10 atoms, 5×5×5 k-mesh, further k-points of its own for the field's response): 40 s on 16 vCPUs (AMD EPYC).", "r²SCAN DFPT Raman tensors and χ⁽²⁾ with their ground state (10 atoms, 5×5×5 k-mesh, further k-points of its own for the field's response): 90 s on 16 vCPUs (Intel Xeon).", "r²SCAN single point, 2 runs (10 atoms): 6 s (98 k-points) and 12 s (7×7×7 k-mesh) on 4 vCPUs (AMD EPYC).", "r²SCAN single point with band energies, 2 runs (10 atoms, 7×7×7 k-mesh): 21 s (bands at 10 k-points) and 27 s (bands at 91 k-points) on 4 vCPUs (Intel Xeon).", "Together these used 39 vCPU-minutes."]}}